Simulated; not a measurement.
{"formula": "CsNaLiH3", "space_group": "Cmcm", "property": "spin–orbit splittings at the band edges", "method": {"name": "r²SCAN with spin–orbit coupling", "program": "dft", "known_error": "In our tests on 11 semiconductors with no atom heavier than tellurium, r²SCAN's split-off energies were typically 5% under the measured ones (in Carrier and Wei, arXiv:cond-mat/0403409), while its gaps are usually too narrow, and its spin splittings have had only one test against measurement (Sakano et al., arXiv:1205.3005)."}, "notes": ["The bands, and so the gap, were made self-consistent with spin–orbit coupling, with no atom moved.", "The crystal has an inversion, which with time reversal keeps every level twofold, so no band's spins are split.", "Coordinates of k are in the reciprocal axes of the conventional cell.", "The remaining notes are on the crystal's structure and ground state.", "The gap in r²SCAN is typically 20 to 30% too narrow, by our tests."], "structure": {"cell": {"a": 6.085, "b": 10.958, "c": 6.061}, "sites": [["Cs", "4c", 0, 0.2435, 0.25], ["Na", "4c", 0, 0.562, 0.25], ["Li", "4c", 0, 0.9419, 0.25], ["H", "4c", 0, 0.7682, 0.25], ["H", "8e", 0.2299, 0, 0]], "relaxed_in": "r²SCAN", "starting_structure": "a calculated one from the Alexandria database"}, "values": {"r²SCAN_gap_without_the_coupling_eV": 3.44, "r²SCAN_gap_with_the_coupling_eV": 3.44, "valence_top_at": "Γ", "conduction_bottom_at": "near k = (0.5, 0.5, 0.48)", "valence_spin_splitting_meV": 0, "valence_spin_splitting_coefficient_α_eV_Å": 0, "conduction_spin_splitting_meV": 0, "conduction_spin_splitting_coefficient_α_eV_Å": 0}, "ground_state": {"method": "r²SCAN", "program": "dft", "energy_above_hull_meV_per_atom": 35, "magnetic_order": "none"}, "notes_on_the_results": {"notes": ["Without the coupling, neither edge is a threefold level that lies clear of the other bands, so no split-off energy is given."]}, "run_times": {"this_property": ["r²SCAN+SOC single point with band energies (12 atoms, 60 k-points, with a search for the band edges over many further k-points): 11 s on 16 vCPUs (Intel Xeon)."]}}